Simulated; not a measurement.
{"formula": "BiNbO4", "space_group": "P-1", "property": "Seebeck coefficient against doping and temperature", "of": {"carriers": "electrons"}, "method": {"name": "Boltzmann equation at a constant relaxation time, on r²SCAN's bands with spin–orbit coupling", "program": "The DFT code and BoltzTraP2 26.3.1"}, "notes": ["BoltzTraP2 interpolated the bands from 269 k-points that symmetry leaves distinct, and misses further points near the edges by about 1 meV.", "Each mass is that of one parabolic band with as many electrons and the same conductivity or Seebeck coefficient.", "The values without an axis are for grains of all orientations side by side. In so low a symmetry the axes are the conductivity's principal ones, which are found anew at each doping and temperature.", "While one sign of carrier conducts, the coefficient depends on how the relaxation time changes with energy, and not on its length. The second set of values has scattering in proportion to the density of states, which in doped crystals missed measurements by more, nearly always falling short, and sometimes had the wrong sign.", "Doping only moves the Fermi level in the static crystal's bands, which is crude at 10²¹ per cm³. Phonon drag and polarons are left out, and whether the crystal can be so doped or so heated isn't calculated.", "The remaining notes are on the crystal's structure and ground state.", "A real form can lie above another if it is made at high pressure or temperature. DFT can also misrank two forms, as r²SCAN puts rutile above anatase, and hcp Co above bcc.", "With spin–orbit coupling a gap in r²SCAN is usually too narrow, so it needn't be nearer the real one than the gap without."], "caution": "Some of these results are doubtful; see the notes after them.", "values": {"net_doping_per_cm3": [1e+18, 1e+19, 1e+20, 1e+21], "seebeck_coefficient_microvolt_per_K": {"300 K": [-705, -507, -311, -125], "600 K": [-770, -572, -374, -178], "900 K": [-803, -605, -406, -208]}, "seebeck_coefficient_with_scattering_by_density_of_states_microvolt_per_K": {"300 K": [-642, -444, -253, -104], "600 K": [-745, -546, -350, -163], "900 K": [-787, -588, -390, -196]}, "seebeck_coefficient_by_axis_microvolt_per_K": {"best conducting": {"300 K": [-692, -494, -297, -108], "600 K": [-754, -556, -358, -162], "900 K": [-790, -592, -394, -198]}, "second": {"300 K": [-707, -509, -313, -131], "600 K": [-781, -583, -386, -196], "900 K": [-819, -620, -422, -221]}, "third": {"300 K": [-732, -534, -337, -146], "600 K": [-784, -585, -386, -180], "900 K": [-804, -605, -407, -208]}}, "conductivity_over_relaxation_time_1e18_per_ohm_m_s": {"300 K": [0.0086, 0.086, 0.84, 6.9], "600 K": [0.0061, 0.061, 0.6, 5.4], "900 K": [0.0049, 0.049, 0.48, 4.5]}, "conductivity_over_relaxation_time_by_axis_1e18_per_ohm_m_s": {"best conducting": {"300 K": [0.012, 0.12, 1.2, 9.3], "600 K": [0.0078, 0.078, 0.77, 6.6], "900 K": [0.0058, 0.058, 0.57, 5.2]}, "second": {"300 K": [0.0074, 0.074, 0.72, 6.1], "600 K": [0.0054, 0.054, 0.54, 5.1], "900 K": [0.0047, 0.046, 0.46, 4.4]}, "third": {"300 K": [0.006, 0.06, 0.59, 5.5], "600 K": [0.0051, 0.051, 0.51, 4.7], "900 K": [0.0042, 0.042, 0.42, 3.9]}}, "fermi_level_above_the_conduction_band_bottom_eV": {"300 K": [-0.15, -0.09, -0.03, 0.04], "600 K": [-0.36, -0.24, -0.12, 0.01], "900 K": [-0.59, -0.41, -0.23, -0.04]}, "conductivity_mass_in_electron_masses": {"300 K": [3.3, 3.3, 3.4, 4.1], "600 K": [4.6, 4.6, 4.7, 5.2], "900 K": [5.8, 5.8, 5.8, 6.3]}, "seebeck_mass_in_electron_masses": {"300 K": [5.2, 5.2, 5.2, 4.8], "600 K": [4.3, 4.3, 4.2, 3.9], "900 K": [3.7, 3.7, 3.6, 3.4]}, "highest_power_factor_over_relaxation_time_1e10_W_per_m_K2_s": {"300 K": 12, "600 K": 17, "900 K": 20}, "doping_at_that_power_factor_per_cm3": {"300 K": 5e+20, "600 K": 9e+20, "900 K": 1e+21}, "seebeck_coefficient_at_that_power_factor_microvolt_per_K": {"300 K": -176, "600 K": -187, "900 K": -208}, "gap_of_these_bands_eV": 2.94}, "structure": {"cell": {"a": 5.543, "b": 7.651, "c": 7.973, "alpha": 77.79, "beta": 89.74, "gamma": 92.86}, "sites": [["Bi", "2i", 0.2169, 0.1667, 0.1264], ["Bi", "2i", 0.2651, 0.1219, 0.6282], ["Nb", "2i", 0.255, 0.6747, 0.1779], ["Nb", "2i", 0.2768, 0.6554, 0.6783], ["O", "2i", 0.0386, 0.8442, 0.6472], ["O", "2i", 0.0626, 0.4534, 0.7177], ["O", "2i", 0.0586, 0.894, 0.1765], ["O", "2i", 0.2011, 0.6704, 0.9515], ["O", "2i", 0.3434, 0.6808, 0.4472], ["O", "2i", 0.4209, 0.448, 0.2286], ["O", "2i", 0.4599, 0.1701, 0.8612], ["O", "2i", 0.4943, 0.104, 0.3219]], "relaxed_in": "r²SCAN", "starting_structure": "a measured one from the Crystallography Open Database"}, "ground_state": {"method": "r²SCAN", "program": "dft", "energy_above_hull_meV_per_atom": 8, "magnetic_order": "none"}, "notes_on_the_results": {"notes": ["The bands have a gap of 2.94 eV, against a gap of 3.05 eV without spin–orbit coupling.", "Within 0.3 eV of their bottom, the conduction bands have minima at the zone-boundary point k = (0, 0.5, 0) (one valley), at Γ (one valley, 0.01 eV higher), at the zone-boundary point k = (0, 0.5, 0) (one valley, 0.09 eV higher), at Γ (one valley, 0.24 eV higher) and further off at other points. Here k is in the reciprocal axes of the conventional cell. Valleys with a barrier of under 15 meV between them count as one.", "The highest power factor is sought among the dopings of 10¹⁷ to 10²¹ per cm³ that give the coefficient the carriers' own sign, and leave the Fermi level within 0.5 eV of the gap. At 900 K it is still rising at one of those limits.", "The remaining notes are on the crystal's structure and ground state.", "The crystal lies 8 meV per atom above another structure of this formula, a measured one (COD 1532718) in space group Pnna.", "Without spin–orbit coupling, a wide gap in r²SCAN of an oxide of Bi is typically within about 10% of the measured edge of absorption."], "on_the_method": {"known_error": "In our only tests with gaps over 1 eV in r²SCAN, on three oxides and TiCoSb, whose gaps reach 2.2 eV, it fell short of all 14 measured coefficients, typically by a third."}}, "run_times": {"this_property": ["r²SCAN+SOC single point with band energies, 3 runs (24 atoms, 30 k-points): from 73 s (bands at 61 k-points) to 80 s (bands at 120 k-points) on 16 vCPUs (AMD EPYC), summing to 3.8 min.", "BoltzTraP2, band interpolation and Boltzmann transport (24 atoms, 17 bands, 269 irreducible k-points): 5 s on 4 vCPUs (Intel Xeon).", "BoltzTraP2, band interpolation and search for valleys (24 atoms, 17 bands, 269 irreducible k-points): 2 s on 4 vCPUs (Intel Xeon).", "Together these used 61 vCPU-minutes."]}}